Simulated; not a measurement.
{"formula": "NdZn11", "space_group": "I4_1/amd", "property": "orbital make-up of the electronic states", "method": {"name": "r²SCAN, with Löwdin's projections of the states", "program": "our DFT code", "known_error": "In our tests on 61 crystals, our DFT code and VASP agreed within 0.05 eV on a centre and 1 point on a share nine times in ten, but another choice of orbitals often changes a share by 10 to 60% of itself, and typically moves a centre by 0.1 eV, or by 0.3 for an early metal's d and 0.7 for a metal's p."}, "notes": ["Our DFT code projects the states on free atoms' orbitals, made orthogonal by Löwdin's method, and our own script averages over energy, so counts and shares are approximate.", "A shell's centre is the mean energy of the middle 80% of its filled states, over all its element's atoms, and its marks are the means around their 10% and 90% points. Its count includes its share of the bonds, so a formally empty shell has one too.", "In our tests against measurement (in arXiv:1505.05245 and arXiv:2007.11150), r²SCAN put the d states of Zn and Cd 1.6 to 3.2 eV too high.", "Energies are from the Fermi level, and states are counted down to −17 eV. A shell may have gaps between its marks, so its centre is a mean and needn't be a level. Weight in a distant band can pull a mark far out, and the centre too.", "Densities of states are of both spins, and are converged to about 5%, except beside narrow peaks and in dips. Those at the Fermi level are averaged over about 0.1 eV, so beside a steep edge they take in its tail.", "The d shell of Nd is wide enough to take in part of the neighbours' states, so its weight in the filled states and at the Fermi level can be too high.", "The remaining notes are on the crystal's structure and ground state.", "Nd is calculated as trivalent, with its 4f electrons held in the core, so their moment and levels are left out. Its PAW file is pslibrary's, regenerated with an added f projector that was set by agreement with VASP."], "caution": "Some of these results are doubtful; see the notes after them.", "structure": {"origin_choice": 2, "cell": {"a": 10.49, "c": 6.749}, "sites": [["Nd", "4a", 0, 0.75, 0.125], ["Zn", "4b", 0, 0.25, 0.375], ["Zn", "8d", 0, 0, 0.5], ["Zn", "32i", 0.1223, 0.0441, 0.1787]], "relaxed_in": "r²SCAN", "starting_structure": "a measured one from the Crystallography Open Database"}, "values": {"filled_shells": {"Nd 5d": {"electrons_per_atom": 3.3, "centre_eV": -2.43, "lower_mark_eV": -6.8, "upper_mark_eV": -0.5}, "Zn 3d": {"electrons_per_atom": 10.0, "centre_eV": -8.02, "lower_mark_eV": -8.7, "upper_mark_eV": -7.4}}, "states_at_the_fermi_level_per_eV_per_atom": 0.22, "mean_states_per_eV_per_atom_in_ranges_from_the_fermi_level": {"−1.5 to 0 eV": 0.25, "−0.3 to 0 eV": 0.2, "0 to 0.3 eV": 0.24, "0 to 1.5 eV": 0.26}, "shares_at_the_fermi_level_percent": {"Nd 5d": 28, "Zn 3d": 2, "the rest": 69}, "states_at_the_fermi_level_per_eV_per_atom_of_its_element": {"Nd 5d": 0.76, "Zn 3d": 0.006}}, "ground_state": {"method": "r²SCAN", "program": "our DFT code", "energy_above_hull_meV_per_atom": 0, "magnetic_order_without_4f_moments": "none"}, "notes_on_the_results": {"notes": ["Within 1.5 eV of the Fermi level the density of states, per eV and atom and averaged over about 0.1 eV, is highest (0.49) at the lower end of that range. Within 1.5 eV of the Fermi level it is lowest (0.16) at −0.55 eV.", "The rest of the states lies in shells that aren't named, such as most elements' outer s, or in no orbital, as between the atoms. At the Fermi level it is so large that the named shells are a poor description. Most metals' empty p shells aren't projected on, so their neighbours' counts and shares take in part of that weight.", "The remaining notes are on the crystal's structure and ground state.", "Learned potentials relaxed some other structures of this formula and put them higher, and DFT didn't calculate them, so one may still be lower."]}, "run_times": {"this_property": ["Our DFT code, r²SCAN single point with density of states (24 atoms, 6×6×6 k-mesh, 12×12×12 k-mesh for the density of states): 84 s on 16 vCPUs (AMD EPYC)."]}}